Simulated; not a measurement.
{"material": "amorphous Ta₅₉Ba₂₃Si₁₈ oxide", "nominal_atomic_percent": {"Ba": 7.5, "O": 67.37, "Si": 5.87, "Ta": 19.25}, "how_its_cells_were_made": "The learned potential PET-MAD-S 1.6 cooled 6 melts of about 104 atoms (starting temperature 4000 to 4500 K) at 88 to 99 K/ps, with its pressure corrected to DFT's, to 45% of their starting temperature, and then to 300 K in a few ps. VASP, in r²SCAN+rVV10 without spin, then relaxed each glass's atoms and volume at 0 K. Springs kept the hot anions from pairing. So fast a quench leaves more disorder than a real glass has, and the composition may really crystallise or unmix.", "cell": "Number 5 of 6. One cell's values scatter about the glass's.", "atoms_in_the_cell": {"Ba": 8, "O": 70, "Si": 6, "Ta": 20}, "structure": {"method": "A learned potential's quench, last relaxed in r²SCAN+rVV10 by our DFT code.", "cubic_cell_side_angstrom": 11.522, "positions_angstrom": {"Ba": [[11.11, 3.64, 3.26], [0.18, 10.43, 6.04], [5.97, 10.31, 10.56], [10.01, 5.01, 8.39], [10.03, 8.75, 11.39], [2.07, 6.15, 6.65], [7.93, 10.6, 3.87], [2.23, 1.63, 8.88]], "O": [[10.49, 3.2, 5.95], [6.13, 3.97, 3.6], [8.89, 0.14, 10.46], [4.46, 5.89, 4.04], [10.86, 6.54, 6.46], [4.41, 2.38, 1.71], [2.78, 7.26, 2.07], [9.79, 8.93, 5.02], [10.19, 10.96, 1.18], [5.24, 7.4, 1.84], [5.68, 10.57, 5.9], [7.53, 6.02, 1.07], [5.84, 5.93, 6.57], [8.46, 3.85, 2.22], [3.6, 9.62, 3.47], [10.22, 10.68, 8.09], [5.33, 6.23, 10.81], [3.06, 8.65, 8.24], [2.34, 1.66, 0.11], [7.31, 6.32, 8.68], [11.09, 6.64, 3.78], [5.9, 8.35, 7.7], [7.34, 10.73, 8.26], [0.01, 1.01, 10.28], [1.74, 0.29, 3.61], [1.53, 4.04, 1.35], [9.49, 2.83, 11.33], [7.27, 4.14, 10.76], [4.36, 4.86, 1.63], [4.05, 8.59, 11.12], [0.88, 3.85, 7.72], [4.07, 11.36, 0.88], [9.43, 2.12, 8.14], [3.83, 3.93, 6.31], [6.69, 1.58, 8.86], [3.36, 1.46, 5.52], [2.1, 7.26, 10.96], [0.67, 1.31, 6.86], [8.37, 8.53, 2.17], [7.49, 8.27, 10.75], [10.51, 0.18, 3.99], [2.93, 5.17, 11.26], [4.94, 0.42, 3.58], [0.32, 9.42, 3.09], [9.11, 5.95, 10.67], [0.3, 7.19, 1.19], [4.21, 8.06, 5.65], [6.6, 10.72, 1.56], [4.65, 11.18, 8.14], [8.12, 7.29, 6.45], [7.76, 4.02, 6.87], [1.45, 3.33, 5.26], [5.99, 2.13, 6.37], [5.5, 3.97, 8.59], [6.26, 1.48, 0.0], [3.48, 3.53, 3.75], [8.37, 2.78, 4.49], [2.14, 7.45, 4.4], [4.25, 3.01, 10.52], [8.17, 0.67, 6.45], [11.32, 1.6, 1.65], [10.67, 4.96, 1.06], [0.29, 5.28, 10.15], [0.56, 9.0, 9.72], [2.94, 10.38, 6.01], [2.65, 10.85, 10.32], [8.33, 6.33, 3.9], [6.13, 8.22, 3.9], [7.12, 1.64, 2.61], [1.43, 10.82, 1.1]], "Si": [[7.44, 3.08, 3.21], [4.64, 4.54, 3.2], [3.06, 2.99, 5.2], [2.58, 0.05, 0.3], [0.48, 2.85, 6.55], [6.79, 7.04, 7.3]], "Ta": [[0.9, 7.67, 2.97], [8.71, 2.51, 6.35], [3.35, 11.32, 4.37], [0.04, 11.37, 2.52], [5.59, 0.69, 1.78], [4.17, 7.79, 3.61], [8.97, 4.54, 0.5], [6.11, 2.77, 10.21], [9.63, 7.16, 5.2], [7.19, 6.5, 10.58], [7.24, 7.25, 2.65], [2.33, 8.95, 9.98], [0.99, 5.62, 0.2], [3.25, 3.34, 0.66], [4.4, 9.36, 6.92], [6.15, 0.36, 7.23], [3.92, 6.86, 0.4], [5.73, 4.04, 6.84], [8.94, 0.27, 8.56], [10.3, 1.09, 0.01]]}}, "density": {"method": "The volume that VASP's r²SCAN+rVV10 gave after the learned potential's quench.", "known_error": "It was 4% from the measured density (root mean square) in 45 oxide glasses and dense films.", "g_per_cm3": 6.52}, "thermal_conductivity": {"method": "Calculated by the harmonic theory of Allen and Feldman, in r²SCAN+rVV10 without spin, by our plane-wave PAW DFT code. That relaxed the cell's atoms again at its volume, to 0.003 eV/Å, and found its force constants by perturbation theory, at 500 eV and Γ. They were interpolated to 4×4×4 wavevectors, with the long-ranged forces of the Born charges. A mode's diffusivity sums its couplings to the others by the heat flux, and we gave that sum's delta function a Gaussian's standard deviation of 1 meV, which is four spacings of the lower half of the modes. The modes have Bose–Einstein statistics, and the structure is frozen at every temperature. Anharmonicity, the long free paths of sound waves, any electrons' heat and a film's interfaces are left out.", "known_error": "It usually reads low, and it failed its check on films. For about 55 bulk oxide glasses at room temperature, it gave a median 0.8 of the measured value, and 0.65 to 1.1 for eight in ten. About a quarter of those were measured as diffusivities, which we multiplied by our own heat capacities. For 19 oxide and nitride films the median was 0.8 too, but that range was 0.5 to 1.6, and it predicted the changes between one laboratory's films no better than assuming none. In–Zn and In–Ga–Zn oxides read 0.45 to 0.75, and no oxide of Hf or Zr could be checked. Other temperatures are nearly unchecked, and the cold values can be much lower still, as Si₃N₄'s was at 100 K.", "at_300_k_w_per_m_k": 0.574, "along_x_y_and_z_at_300_k_w_per_m_k": [0.616, 0.532, 0.573], "by_temperature_w_per_m_k": {"100 K": 0.326, "150 K": 0.42, "200 K": 0.487, "250 K": 0.537, "300 K": 0.574, "400 K": 0.622, "500 K": 0.651, "600 K": 0.669}}, "dielectric_response": {"method": "Perturbation theory in r²SCAN+rVV10 by our DFT code, on a shifted 2×2×2 mesh, with the ions' part from the harmonic modes at Γ. One soft mode can dominate that part in a cell.", "known_error": "These weren't themselves checked against measurements. In 356 oxide cells both constants were a median 2% above those of a method in VASP, whose static constant erred by about 25% against measured oxides. That one was 1.6 to 1.8 times too high for five of nine films with much La or Zr, and only 0.4 to 0.6 of the four highest measured constants, those of Nb₂O₅, SrTa₂O₆, LaLuO₃ and a bismuth borate.", "electronic_dielectric_constant": 3.65, "static_dielectric_constant": 14.2, "mean_born_charges_e": {"Ba": 2.88, "O": -2.22, "Si": 3.66, "Ta": 5.52}}, "run_times": ["r²SCAN+rVV10 relaxation, perturbation theory with a field and Allen–Feldman sums in our DFT code (104 atoms): 771 s on 16 vCPUs (AMD EPYC)."]}